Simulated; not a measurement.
{"formula": "LuNbO4", "space_group": "C2/c", "property": "effective masses", "method": {"name": "r²SCAN without spin–orbit coupling or phonons, as the bare bands' conductivity masses, averaged over each edge's carriers at 300 K", "program": "The DFT code and BoltzTraP2 26.3.1", "known_error": "In our tests against HSE06 with spin–orbit coupling, r²SCAN's mean masses were 8% off for the electrons of 12 semiconductors and 13% off for the holes of nine, which were mostly too light."}, "notes": ["A carrier's mass is the harmonic mean over directions.", "The distance to the next band is the least at one k-point, among the states within 0.1 eV of the edge.", "r²SCAN puts lutetium's filled 4f level too high, so it may form the valence top here or mix into it, where a real crystal's doesn't.", "Coordinates of k are in the reciprocal axes of the conventional cell.", "The remaining notes are on the crystal's structure and ground state.", "In a wide-gap oxide of Ti, V, Nb, Ta, Mo or W, the gap in r²SCAN is typically 0 to 15% below the measured edge of absorption, by our tests."], "values": {"electron_mass_mₑ": 2.2, "electron_masses_by_direction_mₑ": {"at 9° from c": 1.4, "at 9° from the normal to the bc plane": 2.1, "along b": 8.1}, "electron_density_of_states_mass_mₑ": 4.1, "effective_density_of_conduction_states_at_300_K_per_cm3": 2.1e+20, "conduction_bottom_at": "near k = (0.09, 0, 0.4)", "distance_to_the_next_conduction_band_eV": 0.0, "hole_mass_mₑ": 2.4, "hole_masses_by_direction_mₑ": {"at 16° from the normal to the bc plane": 1.3, "at 16° from c": 2.9, "along b": 8.2}, "hole_density_of_states_mass_mₑ": 3.1, "effective_density_of_valence_states_at_300_K_per_cm3": 1.4e+20, "valence_top_at": "Γ", "distance_to_the_next_valence_band_eV": 0.1}, "structure": {"cell": {"a": 7.015, "b": 10.833, "c": 5.054, "beta": 132.18}, "sites": [["Lu", "4e", 0, 0.1282, 0.25], ["Nb", "4e", 0, 0.6098, 0.25], ["O", "8f", 0.1652, 0.2881, 0.6631], ["O", "8f", 0.2498, 0.0324, 0.7931]], "relaxed_in": "r²SCAN", "starting_structure": "a calculated one from the Materials Project"}, "ground_state": {"method": "r²SCAN", "program": "dft", "energy_above_hull_meV_per_atom": 0, "magnetic_order": "none"}, "run_times": {"this_property": ["r²SCAN single point with band energies, 5 runs (12 atoms, 75 k-points): from 6 s (bands at 114 k-points) to 15 s (bands at 320 k-points) on 16 vCPUs (Intel Xeon), summing to 61 s.", "r²SCAN single point with band energies (12 atoms, 75 k-points, bands at 1 k-point): 8 s on 4 vCPUs (Intel Xeon).", "BoltzTraP2, band interpolation and Boltzmann transport (12 atoms, 7 bands, 627 irreducible k-points): 12 s on 4 vCPUs (AMD EPYC).", "Together these used 18 vCPU-minutes."]}}